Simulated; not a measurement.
{"formula": "W2MoSe4S2", "space_group": "P3m1", "property": "barrier to an ion's migration", "of": {"ion": "S", "charge": -2, "mechanism": "interstitial", "path": "the easiest"}, "method": {"name": "a search for hops in the learned potential PET-MAD, which gave no path to be calculated in r²SCAN+rVV10", "program": "UPET 0.3.1 and ASE 3.30", "known_error": "For insulators' own interstitials we have compared only four barriers with measurements, and plain r²SCAN was 0.2 to 0.4 eV too low for F in three fluorites, and 0.06 for Ag in AgBr."}, "notes": ["Within one search, any second potential only recalculates the energies, with no atom moved, and its figures aren't given here.", "The values leave out spin–orbit coupling.", "The remaining notes are on the crystal's structure and ground state.", "With spin–orbit coupling a gap in r²SCAN+rVV10 is usually too narrow, so it needn't be nearer the real one than the gap without."], "caution": "The crystal's structure or ground state is in some doubt; see the notes after the results.", "values": {"barrier_eV": null}, "structure": {"cell": {"a": 3.254, "c": 19.983}, "sites": [["W", "1a", 0, 0, 0], ["W", "1a", 0, 0, 0.3498], ["Mo", "1b", "1/3", "2/3", 0.6695], ["Se", "1a", 0, 0, 0.5856], ["Se", "1a", 0, 0, 0.7533], ["Se", "1b", "1/3", "2/3", 0.0842], ["Se", "1b", "1/3", "2/3", 0.9158], ["S", "1b", "1/3", "2/3", 0.273], ["S", "1b", "1/3", "2/3", 0.4266]], "relaxed_in": "r²SCAN+rVV10", "starting_structure": "a calculated one from the Alexandria database"}, "ground_state": {"method": "r²SCAN+rVV10", "program": "dft", "energy_above_hull_meV_per_atom": 21, "magnetic_order": "none"}, "notes_on_the_results": {"notes": ["No barrier is given, since the perfect crystal is unstable in the learned potential PET-MAD: relaxed from small random shifts, its atoms end up to 1.3 Å from their sites, and its energy falls by 8 meV per atom, which is too far for the search to follow hops between those sites. That rests on structures that the potential relaxed and DFT didn't.", "The remaining notes are on the crystal's structure and ground state.", "At its size, the gap in r²SCAN+rVV10 is typically 20 to 40% too narrow, by our tests, and can be under half the real one."]}, "run_times": {"this_property": ["The learned potential PET-MAD, relaxations and nudged elastic bands for an interstitial's hops, unfinished (82 atoms): 33 s on 16 vCPUs (AMD EPYC)."]}}